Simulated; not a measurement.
{"material": "Au(111) on Ta-ended Ta₂N(0001) (ε-Fe₂N structure)", "family": "metal films on conducting carbides and nitrides", "design": {"metal": "Au(111)", "substrate": "Ta2N(0001):Ta"}, "interface": "Au(111) on Ta-ended Ta₂N(0001) (ε-Fe₂N structure)", "metal_structure": "fcc", "model": "A clean film on a clean face, at 0 K. It is strained to a common cell with at least six of its atoms to a layer, and never to a smaller one or a multiple of that, even where the two lattices match, so it usually meets the face at many different sites. The work of adhesion is the work to part them, or twice the metal's surface energy if that is less. The contact angle follows from it by the Young–Dupré equation.", "method": "r²SCAN+rVV10 with PAW at 450 eV, in the DFT code. The learned potential PET-MAD searched for the face's reconstruction and the film's placing, and DFT relaxed the lowest that it found, with the ceramic's lower half held and the film's outer layers rigid. There is no dipole correction. Each material's crystal and surface energy, and an insulator's band edges, were calculated once beforehand, and aren't among this design's timed runs.", "check_against_measurements": {"summary": "The work of adhesion was compared with published wetting, mostly read at second hand (Samsonov 1980, Xiao 1996, Nicholas 1998, Frage 2002, and others). Nearly all is of liquid drops, whose works were divided by 0.78, the median ratio of the liquids' measured tensions to the calculated surface energies. Only six pairs on these crystals were scored, too few for a verdict. Changes between Ag, Cu, Co and Ni on TiN were 0.89 J/m² off, against 1.68 for predicting none. The one change of substrate was 2.7 J/m² off, against a single doubtful angle for Co on ZrN, so the least change is supported only for a change of metal. On TiN and TiC, Ag, Cu, Co and Sn came out 0.5 to 1.2 J/m² too high. Pairs that reacted in the laboratory or were disputed were left out, though some are allowed here, such as Co on TiC. The angle was not scored, and the height is unchecked. Those six are all on the rock salt structure. Two that were found later, Cu on Mo₂C and Ag on Ti₂SnC, were missed by 0.1 and 0.2 J/m². The second was calculated to wet fully, so its value is just twice silver's surface energy. The other structures are unchecked, as are films of Sb, Bi and compounds.", "properties": {"work of adhesion": {"bar": "missed, with an error in a change of 1.30 J/m² where at most 0.45 was allowed, on 4 independent changes where 8 were needed", "least_change_taken_as_resolved": "1.5 J/m²"}}}, "warnings": ["This face's ending names its highest atoms, or an ionic crystal's highest cation, which needn't make up its whole outer plane."], "caution": "Some of these results are doubtful; see the notes after them.", "work_of_adhesion_J_per_m2": 2.45, "work_to_part_J_per_m2": 4.0, "work_to_part_before_sides_relax_J_per_m2": 4.43, "work_to_part_by_PET_MAD_J_per_m2": 3.61, "given_back_as_sides_relax_J_per_m2": {"film": 0.34, "ceramic": 0.09}, "contact_angle_degrees": 0, "metal_surface_energy_J_per_m2": 1.22, "ceramic_surface_energy_mean_of_both_faces_J_per_m2": 3.24, "first_layer_above_highest_ceramic_atom_angstrom": 2.1, "first_layer_to_nearest_ceramic_atom": {"Au–Ta": {"least_angstrom": 2.69, "mean_angstrom": 2.76, "film_atoms": 13, "film_atoms_near_the_least": 13, "near_means_within_angstrom": 0.35}, "Au–N": {"least_angstrom": 3.35, "mean_angstrom": 4.1, "film_atoms": 13, "film_atoms_near_the_least": 5, "near_means_within_angstrom": 0.35}}, "in_the_top_angstrom_of_a_cell_of_the_bare_face": "3 Ta", "area_angstrom2": 96.5, "film_principal_strains": [0.01, 0.01], "angle_as_laid_between_film_shortest_in_plane_bond_and_face_shortest_repeat_degrees": 13.9, "k_mesh": [3, 3, 1], "crystals": ["Ta₂N is indexed in P-31m, with a = 5.279 Å, c = 4.921 Å, as DFT relaxed it. It started from the Materials Project's entry mp-1079438, which PET-MAD relaxed first."], "structure_relaxed_by_PET_MAD": {"cell_angstrom": [[10.558, 0.0, 0.0], [5.279, 9.143, 0.0], [0.0, 0.0, 28.887]], "elements": ["Ta", "Ta", "Ta", "Ta", "Ta", "Ta", "Ta", "Ta", "Ta", "Ta", "Ta", "Ta", "N", "N", "N", "N", "Ta", "Ta", "Ta", "Ta", "Ta", "Ta", "Ta", "Ta", "Ta", "Ta", "Ta", "Ta", "N", "N", "N", "N", "N", "N", "N", "N", "Ta", "Ta", "Ta", "Ta", "Ta", "Ta", "Ta", "Ta", "Ta", "Ta", "Ta", "Ta", "N", "N", "N", "N", "Ta", "Ta", "Ta", "Ta", "Ta", "Ta", "Ta", "Ta", "Ta", "Ta", "Ta", "Ta", "N", "N", "N", "N", "N", "N", "N", "N", "Au", "Au", "Au", "Au", "Au", "Au", "Au", "Au", "Au", "Au", "Au", "Au", "Au", "Au", "Au", "Au", "Au", "Au", "Au", "Au", "Au", "Au", "Au", "Au", "Au", "Au", "Au", "Au", "Au", "Au", "Au", "Au", "Au", "Au", "Au", "Au", "Au", "Au", "Au", "Au", "Au", "Au", "Au", "Au", "Au", "Au", "Au", "Au", "Au", "Au", "Au", "Au"], "positions_angstrom": [[7.032, 6.089, 13.767], [4.344, 1.597, 13.874], [12.304, 6.22, 13.705], [9.702, 1.527, 13.828], [9.676, 7.634, 13.787], [7.025, 3.066, 13.772], [4.361, 7.581, 13.917], [1.719, 2.973, 13.72], [1.779, -0.102, 13.814], [4.39, 4.588, 13.884], [7.062, 0.137, 13.774], [9.755, 4.565, 13.766], [10.536, 9.189, 12.586], [7.953, 4.572, 12.553], [5.263, 9.113, 12.606], [2.636, 4.585, 12.605], [6.14, 7.621, 11.386], [3.516, 3.083, 11.366], [11.421, 7.657, 11.357], [8.804, 3.047, 11.36], [8.8, 6.095, 11.354], [6.136, 1.528, 11.36], [14.074, 6.075, 11.356], [11.422, 1.494, 11.368], [3.519, 0.022, 11.375], [6.183, 4.573, 11.349], [8.803, -0.018, 11.394], [11.462, 4.576, 11.337], [7.912, 7.631, 10.123], [5.274, 3.058, 10.11], [13.195, 7.621, 10.116], [10.561, 3.041, 10.113], [5.281, 6.098, 10.113], [2.634, 1.536, 10.119], [10.561, 6.108, 10.111], [7.92, 1.515, 10.123], [7.039, 6.095, 8.859], [4.4, 1.523, 8.859], [12.318, 6.095, 8.859], [9.678, 1.523, 8.859], [9.678, 7.62, 8.859], [7.039, 3.049, 8.859], [4.4, 7.62, 8.859], [1.76, 3.049, 8.859], [1.759, 0.0, 8.859], [4.398, 4.572, 8.859], [7.038, 0.0, 8.859], [9.677, 4.572, 8.859], [10.558, 9.143, 7.675], [7.919, 4.571, 7.675], [5.279, 9.143, 7.675], [2.64, 4.571, 7.675], [6.182, 7.578, 6.427], [3.543, 3.007, 6.427], [11.461, 7.578, 6.427], [8.822, 3.007, 6.427], [8.822, 6.136, 6.427], [6.182, 1.564, 6.427], [3.543, 6.136, 6.427], [0.903, 1.564, 6.427], [8.752, 9.143, 6.427], [6.113, 4.572, 6.427], [14.032, 9.143, 6.427], [11.392, 4.572, 6.427], [7.919, 7.62, 5.5], [5.28, 3.048, 5.5], [13.198, 7.62, 5.5], [10.558, 3.048, 5.5], [5.279, 6.095, 5.5], [2.64, 1.524, 5.5], [10.558, 6.095, 5.5], [7.919, 1.524, 5.5], [16.111, 6.114, 16.082], [18.635, 7.28, 16.07], [10.626, 9.127, 15.96], [18.578, 9.901, 16.24], [13.271, 8.432, 16.216], [10.826, 12.192, 16.07], [13.453, 3.311, 16.126], [15.916, 9.186, 16.049], [13.371, 11.047, 16.083], [8.085, 4.583, 16.0], [15.97, 12.232, 16.004], [10.667, 6.09, 15.936], [13.439, 5.859, 16.144], [15.284, 4.89, 18.545], [7.561, 5.619, 18.577], [10.416, 6.341, 18.634], [8.439, 8.436, 18.647], [13.301, 7.016, 18.694], [11.288, 9.137, 18.621], [19.783, 11.257, 18.597], [16.157, 7.718, 18.548], [14.135, 9.842, 18.602], [12.054, 11.937, 18.59], [16.902, 10.568, 18.529], [9.566, 3.533, 18.553], [12.38, 4.23, 18.572], [5.152, 3.299, 21.02], [7.995, 4.003, 21.02], [10.837, 4.706, 21.02], [8.807, 6.816, 21.02], [13.68, 5.409, 21.02], [11.649, 7.519, 21.02], [9.619, 9.629, 21.02], [16.522, 6.113, 21.02], [14.492, 8.223, 21.02], [12.461, 10.333, 21.02], [17.334, 8.926, 21.02], [15.304, 11.036, 21.02], [18.146, 11.739, 21.02], [14.898, 6.582, 23.387], [17.74, 7.285, 23.387], [10.025, 7.988, 23.387], [18.552, 10.098, 23.387], [12.868, 8.692, 23.387], [10.837, 10.802, 23.387], [14.086, 3.768, 23.387], [15.71, 9.395, 23.387], [13.68, 11.505, 23.387], [6.37, 4.472, 23.387], [16.522, 12.208, 23.387], [9.213, 5.175, 23.387], [12.055, 5.878, 23.387]]}, "structure_relaxed_by_DFT": {"cell_angstrom": [[10.558, 0.0, 0.0], [5.279, 9.143, 0.0], [0.0, 0.0, 28.887]], "elements": ["Ta", "Ta", "Ta", "Ta", "Ta", "Ta", "Ta", "Ta", "Ta", "Ta", "Ta", "Ta", "N", "N", "N", "N", "Ta", "Ta", "Ta", "Ta", "Ta", "Ta", "Ta", "Ta", "Ta", "Ta", "Ta", "Ta", "N", "N", "N", "N", "N", "N", "N", "N", "Ta", "Ta", "Ta", "Ta", "Ta", "Ta", "Ta", "Ta", "Ta", "Ta", "Ta", "Ta", "N", "N", "N", "N", "Ta", "Ta", "Ta", "Ta", "Ta", "Ta", "Ta", "Ta", "Ta", "Ta", "Ta", "Ta", "N", "N", "N", "N", "N", "N", "N", "N", "Au", "Au", "Au", "Au", "Au", "Au", "Au", "Au", "Au", "Au", "Au", "Au", "Au", "Au", "Au", "Au", "Au", "Au", "Au", "Au", "Au", "Au", "Au", "Au", "Au", "Au", "Au", "Au", "Au", "Au", "Au", "Au", "Au", "Au", "Au", "Au", "Au", "Au", "Au", "Au", "Au", "Au", "Au", "Au", "Au", "Au", "Au", "Au", "Au", "Au", "Au", "Au"], "positions_angstrom": [[7.057, 6.086, 13.727], [4.301, 1.606, 13.852], [12.382, 6.307, 13.625], [9.699, 1.514, 13.838], [9.641, 7.626, 13.742], [7.07, 3.033, 13.742], [4.362, 7.599, 13.945], [1.771, 2.927, 13.677], [1.754, -0.153, 13.85], [4.474, 4.618, 13.818], [7.044, 0.199, 13.777], [9.813, 4.506, 13.71], [10.522, 9.193, 12.584], [7.965, 4.559, 12.541], [5.26, 9.106, 12.618], [2.647, 4.592, 12.624], [6.147, 7.605, 11.398], [3.523, 3.076, 11.353], [11.419, 7.65, 11.353], [8.815, 3.03, 11.343], [8.816, 6.097, 11.35], [6.136, 1.535, 11.358], [14.086, 6.086, 11.338], [11.428, 1.505, 11.389], [3.498, 0.026, 11.37], [6.172, 4.565, 11.345], [8.778, -0.025, 11.413], [11.462, 4.581, 11.346], [7.911, 7.627, 10.13], [5.279, 3.054, 10.104], [13.193, 7.624, 10.116], [10.57, 3.035, 10.12], [5.291, 6.098, 10.111], [2.625, 1.534, 10.12], [10.563, 6.106, 10.11], [7.921, 1.504, 10.128], [7.039, 6.095, 8.859], [4.4, 1.523, 8.859], [12.318, 6.095, 8.859], [9.678, 1.523, 8.859], [9.678, 7.62, 8.859], [7.039, 3.049, 8.859], [4.4, 7.62, 8.859], [1.76, 3.049, 8.859], [1.759, 0.0, 8.859], [4.398, 4.572, 8.859], [7.038, 0.0, 8.859], [9.677, 4.572, 8.859], [10.558, 9.143, 7.675], [7.919, 4.571, 7.675], [5.279, 9.143, 7.675], [2.64, 4.571, 7.675], [6.182, 7.578, 6.427], [3.543, 3.007, 6.427], [11.461, 7.578, 6.427], [8.822, 3.007, 6.427], [8.822, 6.136, 6.427], [6.182, 1.564, 6.427], [3.543, 6.136, 6.427], [0.903, 1.564, 6.427], [8.752, 9.143, 6.427], [6.113, 4.572, 6.427], [14.032, 9.143, 6.427], [11.392, 4.572, 6.427], [7.919, 7.62, 5.5], [5.28, 3.048, 5.5], [13.198, 7.62, 5.5], [10.558, 3.048, 5.5], [5.279, 6.095, 5.5], [2.64, 1.524, 5.5], [10.558, 6.095, 5.5], [7.919, 1.524, 5.5], [16.171, 6.137, 16.072], [18.684, 7.294, 16.049], [10.536, 9.104, 15.929], [18.505, 9.936, 16.248], [13.174, 8.463, 16.225], [10.872, 12.221, 16.018], [13.508, 3.345, 16.055], [15.847, 9.214, 16.112], [13.406, 11.075, 16.106], [8.149, 4.597, 15.97], [16.031, 12.237, 15.987], [10.722, 6.061, 15.815], [13.494, 5.906, 16.058], [15.262, 4.865, 18.447], [7.528, 5.631, 18.498], [10.392, 6.337, 18.509], [8.442, 8.435, 18.575], [13.29, 6.98, 18.61], [11.289, 9.116, 18.54], [19.782, 11.257, 18.503], [16.144, 7.703, 18.499], [14.145, 9.828, 18.543], [12.032, 11.921, 18.529], [16.897, 10.592, 18.494], [9.529, 3.553, 18.464], [12.345, 4.25, 18.421], [5.155, 3.284, 20.862], [7.998, 3.987, 20.862], [10.84, 4.691, 20.862], [8.81, 6.801, 20.862], [13.683, 5.394, 20.862], [11.652, 7.504, 20.862], [9.622, 9.614, 20.862], [16.525, 6.097, 20.862], [14.495, 8.207, 20.862], [12.464, 10.317, 20.862], [17.337, 8.911, 20.862], [15.307, 11.021, 20.862], [18.149, 11.724, 20.862], [14.901, 6.566, 23.229], [17.743, 7.269, 23.229], [10.028, 7.973, 23.229], [18.556, 10.083, 23.229], [12.87, 8.676, 23.229], [10.84, 10.786, 23.229], [14.089, 3.753, 23.229], [15.713, 9.38, 23.229], [13.683, 11.49, 23.229], [6.373, 4.456, 23.229], [16.525, 12.193, 23.229], [9.216, 5.159, 23.229], [12.058, 5.863, 23.229]]}, "work_of_adhesion_is_capped": "The calculated work to part is larger than the metal's own work of cohesion, so the work of adhesion is the latter. The work to part is the interface's, and a margin of under about 0.1 J/m² doesn't settle which would break first.", "notes_on_the_results": {"warnings": ["The first layer's atoms have moved sideways against one another by 1.0 Å in rms, so that layer has turned or rearranged under the rest of the film, and the results are for that structure. In PET-MAD this placing takes 3.61 J/m² to part, against a median of 3.60 for all 16.", "The ceramic's top, from which the height is taken, is at its highest Ta, and 0.22 Å above the bare face's. Of the atoms in its outer 1 Å, 4 of 12 Ta have risen by 0.12 to 0.22 Å. The rest have kept their heights within 0.1 Å."]}, "run_times": ["search of a film's placings with PET-MAD (124 atoms): 91 s on 16 vCPUs (Intel Xeon).", "r²SCAN+rVV10 relaxation of a slab, 6 runs (52 to 124 atoms): 54 to 1,128 s each on 16 vCPUs (AMD EPYC, Intel Xeon)."]}